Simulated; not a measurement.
{"formula": "PbYInBr6", "space_group": "P-31c", "property": "refractive index and optical absorption", "method": {"name": "r²SCAN+rVV10 by independent particles, moved to HSE06's gap, without excitons, local fields, phonons or spin–orbit coupling", "program": "dft", "known_error": "In our tests on 54 crystals with direct gaps over 1.2 eV, it missed the refractive index measured below the gap by 3% on average, while Abbe numbers were about a quarter too high, and absorption near the edge was often only half the measured."}, "notes": ["If p, d or f levels of Pb form a band edge, spin–orbit coupling mixes them, which can shrink the spread between polarisations.", "The onsets share the error of HSE06's gap. In our tests on ten halides of Tl or Pb, HSE06 without spin–orbit coupling missed the measured gap by 0.3 eV on average, either way.", "In our tests on five halides of Tl or Pb, HSE06's gap with the coupling was 0.4 to 1.0 eV narrower than the measured one.", "The remaining notes are on the crystal's structure and ground state.", "The gap of a halide in r²SCAN+rVV10 is typically 25 to 35% too narrow, by our tests.", "With spin–orbit coupling a gap in r²SCAN+rVV10 is usually too narrow, so it needn't be nearer the real one than the gap without."], "caution": "Some of these results are doubtful; see the notes after them.", "values": {"refractive_index_at_long_wavelengths": 2.05, "electronic_permittivity": 4.18, "refractive_index_at_589_nm": 2.14, "refractive_index_at_589_nm_by_polarisation": {"across c": 2.16, "along c": 2.11}, "birefringence_at_long_wavelengths": 0.046, "birefringence_at_589_nm": 0.051, "abbe_number": 14, "onset_of_direct_absorption_at_1_per_μm_eV": 3.82, "onset_above_band_gap_eV": 0.06, "onset_of_direct_absorption_at_10_per_μm_eV": 3.99, "direct_absorption_at_589_nm_per_μm": 0, "efficiency_of_an_ideal_solar_cell_0.5_μm_thick_by_direct_absorption_percent": 0.2}, "structure": {"cell": {"a": 7.541, "c": 13.361}, "sites": [["Pb", "2c", "1/3", "2/3", 0.25], ["Y", "2d", "2/3", "1/3", 0.25], ["In", "2b", 0, 0, 0], ["Br", "12i", 0.0221, 0.3759, 0.6277]], "relaxed_in": "r²SCAN+rVV10", "starting_structure": "a calculated one from the Alexandria database"}, "ground_state": {"method": "r²SCAN+rVV10", "program": "dft", "energy_above_hull_meV_per_atom": 36, "magnetic_order": "none"}, "notes_on_the_results": {"notes": ["Every transition is moved up by 0.45 eV, which makes the least direct gap 3.77 eV, as in HSE06. That is also its band gap.", "The transition across r²SCAN+rVV10's least direct gap, at Γ, is allowed: its Kane energy 2|p|²/m is 1.29 eV, as a mean over polarisations (0.00 across c and 3.9 along c).", "Some polarisation reaches 1 per μm at 3.77 eV, and at 3.93 eV all of them do, a spread of 0.16 eV. By axis, it is first reached at 3.93 eV across c and 3.77 eV along c.", "Up to 11 eV, the mean ε₂, smoothed by 0.1 eV, has peaks of 5.4 at 4.2 eV, 5.9 at 5.2 eV and 7.6 at 5.9 eV.", "Spin–orbit coupling, which is left out, narrows the least direct gap by 0.70 eV, and may move the onsets by as much. A solar cell's efficiency could be far from this one."]}, "run_times": {"this_property": ["HSE06 single point with band energies (18 atoms, 12 k-points, bands at 4 k-points): 62 s on 16 vCPUs (Intel Xeon).", "r²SCAN+rVV10 single point with independent-particle optics (18 atoms, 48 k-points, 201 bands, k·p interpolation between the k-points): 2.5 min on 4 vCPUs (Intel Xeon).", "r²SCAN+rVV10 single point with independent-particle optics (18 atoms, 48 k-points, 1 k-point for the optics, 55 empty bands): 72 s on 4 vCPUs (Intel Xeon).", "Together these used 32 vCPU-minutes."]}}